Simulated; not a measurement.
{"formula": "Cu2CdGeTeS3", "space_group": "Cm", "property": "large polarons", "method": {"name": "r²SCAN, by Fröhlich's model and Feynman's solution of it, from the band masses, the Born charges and the vibrations at Γ", "program": "dft", "known_error": "In our tests on six simple semiconductors and halides, the electrons' coupling lay within 20% of the value that follows from measurements in five (listed by Devreese, arXiv:cond-mat/0004497) and was half of it in CuCl (whose measured phonon we took from memory), and holes, edges of d or f bands and compounds of Pb, Bi or Po weren't tested."}, "notes": ["Spin–orbit coupling is left out. Where an edge is made of the levels of Te, other than s levels, it can change that carrier's mass severalfold, and the other values change with the mass.", "Masses are in electron masses, at the polar phonons' energy from each band edge, and α is the Fröhlich coupling. The model leaves out short-range forces, which can trap a carrier whatever its α.", "The remaining notes are on the crystal's structure and ground state.", "r²SCAN puts Cu's and Ag's filled d levels too high, so such a compound's gap is typically 0.6 to 1.1 eV too narrow, and can close."], "caution": "Some of these results are doubtful; see the notes after them.", "structure": {"cell": {"a": 8.033, "b": 7.992, "c": 6.672, "beta": 125.58}, "sites": [["Cu", "4b", 0, 0.2234, 0], ["Cd", "2a", 0.4881, 0, 0.4547], ["Ge", "2a", 0.9656, 0, 0.4669], ["Te", "2a", 0.3575, 0, 0.7596], ["S", "2a", 0.8784, 0, 0.7346], ["S", "4b", 0.3474, 0.2754, 0.2073]], "relaxed_in": "r²SCAN", "starting_structure": "a calculated one from the Open Quantum Materials Database"}, "values": {"electron_frohlich_coupling": 0.185, "electron_polaron_binding_meV": 5.3, "electron_polaron_mass_m_e": 0.12, "hole_frohlich_coupling": 0.455, "hole_polaron_binding_meV": 13, "hole_polaron_mass_m_e": 0.63, "mean_longitudinal_polar_phonon_meV": 28}, "ground_state": {"method": "r²SCAN", "program": "dft", "energy_above_hull_meV_per_atom": 41, "magnetic_order": "none"}, "notes_on_the_results": {"notes": ["ε∞ is 9.58 and ε₀ is 12.4, and 1/ε∞ − 1/ε₀, as a mean over directions, is 0.0241. The longitudinal polar modes that screen most lie between 13 and 45 meV. One mean stands for them only roughly.", "Electrons, at Γ: the conductivity mass is 0.12, and α uses ⟨√m⟩² = 0.11. Summed over the polar modes, α is 0.19, and with a mean phonon of 28 meV the length √(ħ/2mω) is 34.3 Å. The polaron is bound by 5.3 meV, and its mass is 0.12.", "Holes, at Γ: the conductivity mass is 0.56, and α uses ⟨√m⟩² = 0.72. Summed over the polar modes, α is 0.45, and with a mean phonon of 28 meV the length √(ħ/2mω) is 13.8 Å. The polaron is bound by 12.8 meV, and its mass is 0.63. With the band's anisotropy, the coupling adds to the polaron's mass, to first order, as α = 0.72 would in a round band. By direction and band, the masses run from about 0.13 to 5.0 or more, so one mass stands for them only roughly.", "Each band within 0.12 eV of an edge is calculated out to 0.4 Å⁻¹ from it, and interpolated smoothly between the calculated directions. The conductivity mass is from the carriers' mean squared speed in those bands, by Boltzmann's weights. Their kT is set to two fifths of the phonons' energy, so that a parabolic band's current would be carried at that energy.", "For the coupling and the range of masses, a band is taken as a parabola in each direction, which understates α and the polaron's mass where it flattens further out. Where it doesn't reach the phonons' energy, the parabola is fitted where it comes nearest to that, and is rough. In the coupling, a split-off band counts by its Boltzmann factor at 300 K, or is left out if it's over 0.04 eV away and flat in some direction. A polaron's mass is the conductivity mass times the factor that Feynman's whole solution gives for the ellipsoid that best fits its band.", "With so narrow a calculated gap, ε∞ and a light band's mass can be far off, and the polarons' values with them."]}, "run_times": {"this_property": ["r²SCAN DFPT Γ-point phonons, permittivity and Born charges with their ground state (8 atoms, 245 k-points, further k-points of its own for the field's response): 3.0 min on 16 vCPUs (AMD EPYC).", "r²SCAN single point with band energies, 12 runs (8 atoms, 128 k-points): from 12 s to 47 s (both of those: bands at 15 k-points) on 4 vCPUs, summing to 5.3 min.", "Together these used 69 vCPU-minutes."]}}